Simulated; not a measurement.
{"formula": "Ag7PS6", "space_group": "P2_13", "property": "surface energy and band edges", "of": {"face": "(1 0 0)", "termination": "AgS (out of Ag2S), with Ag (out of Ag2S) at 0.27 Å, Ag at 0.92 Å, Ag at 1.20 Å, 4 S at 1.57 Å, Ag at 1.74 Å, S at 2.41 Å, Ag at 2.49 Å, Ag at 2.60 Å, 2 P at 2.77 Å, Ag at 2.93 Å, Ag at 3.04 Å, S at 3.13 Å, Ag at 3.79 Å, 4 S at 3.96 Å, Ag at 4.33 Å, Ag at 4.62 Å, Ag2S at 5.23 Å and Ag2S at 5.52 Å beneath it as cut"}, "method": {"name": "r²SCAN on a slab, with HSE06 for the band edges that are marked so", "program": "dft", "known_error": "In our tests on ten faces, ionisation energies were on average 0.4 eV off in HSE06 and 0.8 in r²SCAN, and up to 1.1 and 1.7 too low (MgO), and seven faces' affinities 0.3 and 0.4 eV off on average, and up to 0.9 and 1.2; the surface energy is untested."}, "notes": ["The band edges are the crystal's own, and leave out the face's states in the gap.", "The cut isn't flat, but goes round some atoms.", "The slab is bare and stoichiometric. A learned potential (PET-OMat) chose its cut and starting positions, from which r²SCAN relaxed it, with its middle held. A reconstruction may have been missed.", "The remaining notes are on the crystal's structure and ground state.", "r²SCAN puts Cu's and Ag's filled d levels too high, so such a compound's gap is typically 0.6 to 1.1 eV too narrow, and can close."], "caution": "Some of these results are doubtful; see the notes after them.", "values": {"surface_energy_J_per_m2": 0.37, "ionisation_energy_eV": 5.77, "electron_affinity_eV": 4.43, "ionisation_energy_hse06_eV": 6.19, "electron_affinity_hse06_eV": 4.23, "gap_at_face_eV": 1.16, "filled_surface_states_above_valence_top_eV": 0.17, "tensile_surface_stress_averaged_over_directions_N_per_m": -0.2, "outer_atoms_move_out_from_slab_middle_A": {"Ag": -0.57, "S": 0.12}}, "structure": {"cell": {"a": 10.433}, "sites": [["Ag", "4a", 0.0983, 0.0983, 0.0983], ["Ag", "12b", 0.016, 0.3499, 0.3226], ["Ag", "12b", 0.0265, 0.762, 0.7608], ["P", "4a", 0.4982, 0.4982, 0.4982], ["S", "4a", 0.2317, 0.2317, 0.2317], ["S", "4a", 0.6132, 0.6132, 0.6132], ["S", "4a", 0.9655, 0.9655, 0.9655], ["S", "12b", 0.1065, 0.6219, 0.1153]], "relaxed_in": "r²SCAN", "starting_structure": "a calculated one from the Materials Project", "slab": {"atoms": 112, "thickness_A": 20.9, "surface_cell": {"a": 10.43, "b": 10.43, "gamma": 90.0}}}, "ground_state": {"method": "r²SCAN", "program": "dft", "energy_above_hull_meV_per_atom": 0, "magnetic_order": "none"}, "notes_on_the_results": {"notes": ["Relaxing moves Ag atoms by up to 1.4 Å, so the values are of a face that has rearranged, and may no longer end as it was cut.", "The cut breaks 11.0 Ag–S (2.41 to 2.78 Å) bonds per nm², besides 3.7 Ag–Ag (2.95 to 2.99 Å) and 1.8 Ag–S (3.08 Å) contacts, for the two new faces together.", "Another cut of this face, which the learned potential puts about as low or lower, wasn't calculated to the end or failed a check."]}, "run_times": {"this_property": ["The learned potential PET-OMat, first guess at the structure, which DFT may not use (56 atoms): 18 s on 4 vCPUs (AMD EPYC).", "The learned potential PET-OMat, screening and relaxations of candidate slabs, 4 runs: from 3.5 min (at most 128 atoms, 1 face) to 7.0 min (at most 200 atoms, 4 faces) on 16 vCPUs, summing to 19 min.", "r²SCAN relaxation in a fixed cell, 9 runs (4 k-points, cell with vacuum): from 78 s (56 atoms, 6 steps) to 7.4 min (112 atoms, 12 steps) on 16 vCPUs (Intel Xeon), summing to 36 min.", "r²SCAN single point, 16 runs: from 17 s (56 atoms, 4 k-points, cell with vacuum) to 10 min (56 atoms, 176 k-points) on 16 vCPUs, summing to 37 min.", "r²SCAN single point, 3 runs (56 atoms): from 66 s (16 k-points) to 2.1 min (12 k-points) on 4 vCPUs (Intel Xeon), summing to 5.0 min.", "r²SCAN single point with band energies, 5 runs: from 58 s (56 atoms, 3×3×3 k-mesh, bands at 1 k-point) to 18 min (168 atoms, 4 k-points, bands at 12 k-points, cell with vacuum) on 16 vCPUs (Intel Xeon), summing to 37 min.", "r²SCAN single point with band energies (56 atoms, 2×2×2 k-mesh, bands at 1 k-point): 57 s on 4 vCPUs (Intel Xeon).", "HSE06 single point with band energies (56 atoms, 4 k-points, bands at 2 k-points): 1.7 min on 32 vCPUs (Intel Xeon).", "HSE06 single point, 3 runs (cell with vacuum): from 3.9 min (112 atoms, 1 k-point) to 8.8 min (112 atoms, 2 k-points) on 16 vCPUs (Intel Xeon), summing to 17 min.", "Together these used 40 vCPU-hours.", "These runs were for 6 cuts of its faces together."]}}